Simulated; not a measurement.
{"formula": "NiIr", "space_group": "C2/m", "property": "relaxed structure and formation energy", "method": {"name": "r²SCAN", "program": "our DFT code", "known_error": "On alloys and other crystals with few anions or none in our tests, it missed measured formation enthalpies by 0.05 eV per atom and volumes by 1.5% on average. Its competing phases and elements may have used one too. Put on one zero, their energies agreed within 0.13 meV per atom in nine of ten, but about one magnetic run in fifty ended in another state."}, "notes": ["A learned potential took the relaxation's first steps, and DFT finished it. No distortion of lower symmetry was looked for, except any that an order of spins or orbitals brings, so the crystal may be unstable against one.", "The values with spin–orbit coupling rest on a further run, with no atom moved. All the others leave it out. In our tests on six compounds, our DFT code and VASP differed by 0.01 eV per atom on average in the coupling's effect on the formation energy.", "The hull is built from a list of measured and predicted phases of these elements, in the same method. Most of those were relaxed by a learned potential and then loosely by DFT, which in a few left the potential's cell as it was.", "In our tests the cohesive energies of 22 transition metals missed by 0.4 eV per atom on average, and a compound carries its elements' errors in proportion.", "The states at the Fermi level are averaged over about 0.1 eV.", "The formation energy is relative to ferromagnetic fcc Ni and fcc Ir."], "structure": {"cell": {"a": 8.653, "b": 2.677, "c": 4.375, "beta": 100.74}, "sites": [["Ni", "4i", 0.1258, 0, 0.3843], ["Ir", "4i", 0.3752, 0, 0.1208]], "relaxed_in": "r²SCAN", "before_relaxation": {"source": "a calculated one from the Alexandria database", "space_group": "C2/m", "cell": {"a": 8.734, "b": 2.698, "c": 4.43, "beta": 100.61}, "sites": [["Ni", "4i", 0.1256, 0, 0.3841], ["Ir", "4i", 0.3752, 0, 0.1203]]}}, "values": {"formation_energy_eV_per_atom": 0.006, "energy_above_hull_meV_per_atom": 27, "cohesive_energy_eV_per_atom": 5.88, "band_gap_eV": 0.0, "states_at_fermi_level_per_eV_per_atom": 1.09, "unenhanced_sommerfeld_coefficient_mJ_per_K2_per_mol_of_atoms": 2.58, "density_g_per_cm3": 16.74, "volume_Å3_per_atom": 12.45, "magnetic_order": "none", "formation_energy_with_spin_orbit_eV_per_atom": -0.007, "band_gap_with_spin_orbit_eV": 0.0, "states_at_fermi_level_with_spin_orbit_per_eV_per_atom": 1.07, "dimensions_of_bonding": 3, "is_polar": false, "nearest_neighbours_Å": {"Ni–Ir": 2.55}, "neighbours": {"Ni": "7 Ir (2 at 2.55, 2 at 2.58 and 3 at 2.63 Å) and 5 Ni (3 at 2.57 and 2 at 2.68 Å) [cuboctahedron]", "Ir": "7 Ni (2 at 2.55, 2 at 2.58 and 3 at 2.63 Å) and 5 Ir (1 at 2.58, 2 at 2.60 and 2 at 2.68 Å) [cuboctahedron]"}, "lowest_mixture_of_other_formulas": [{"formula": "NiIr2", "space_group": "Immm", "share_of_atoms": 0.75, "formation_energy_eV_per_atom": -0.007, "structure_is_from": "Alexandria"}, {"formula": "Ni", "share_of_atoms": 0.25}], "energy_above_that_mixture_meV_per_atom": 11}, "notes_on_the_results": {"notes": ["The crystal lies 27 meV per atom above another structure of this formula, one from Alexandria in space group I4_1/amd. That structure has a formation energy of −0.021 eV per atom and 12.4 Å³ per atom, and is listed with 4 atoms in its primitive cell. On its own mesh of k-points, that structure's gap is zero in r²SCAN.", "No lower state came from starting with parallel or opposed spins."]}, "run_times": {"relaxation_and_ground_state": ["The learned potential PET-OMat, first guess at the structure, which DFT may not use (4 atoms): 9 s on 4 vCPUs (AMD EPYC).", "Our DFT code, r²SCAN single point, 11 runs (4 atoms): from 9 s (192 k-points, spin-polarised) to 31 s (972 k-points, spin-polarised, light settings) on 4 vCPUs (AMD EPYC), summing to 3.5 min.", "Our DFT code, r²SCAN single point, 13 runs (8 atoms, spin-polarised): from 11 s (486 k-points, light settings) to 40 s (2,160 k-points) on 16 vCPUs (AMD EPYC), summing to 3.9 min.", "Our DFT code, r²SCAN relaxation, 2 runs (4 atoms, 5 steps): 8 s (784 k-points) and 23 s (4,320 k-points) on 16 vCPUs (AMD EPYC).", "Our DFT code, r²SCAN single point with band energies (4 atoms, 972 k-points, bands at 1,148 k-points): 11 s on 16 vCPUs (AMD EPYC).", "Our DFT code, r²SCAN single point with density of states (4 atoms, 3,430 k-points): 17 s on 16 vCPUs (AMD EPYC).", "Our DFT code, r²SCAN+SOC single point with density of states (4 atoms, 3,430 k-points): 41 s on 16 vCPUs (AMD EPYC).", "Together these used 1.7 vCPU-hours."]}}